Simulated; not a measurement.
{"formula": "Rb2ScSi4O10F", "space_group": "P2_1/m", "property": "spin–orbit splittings at the band edges", "method": {"name": "r²SCAN with spin–orbit coupling", "program": "dft", "known_error": "In our tests on 11 semiconductors with no atom heavier than tellurium, r²SCAN's split-off energies were typically 5% under the measured ones (in Carrier and Wei, arXiv:cond-mat/0403409), while its gaps are usually too narrow, and its spin splittings have had only one test against measurement (Sakano et al., arXiv:1205.3005)."}, "notes": ["The bands, and so the gap, were made self-consistent with spin–orbit coupling, with no atom moved.", "The crystal has an inversion, which with time reversal keeps every level twofold, so no band's spins are split.", "Coordinates of k are in the reciprocal axes of the conventional cell.", "The remaining notes are on the crystal's structure and ground state.", "The gap in r²SCAN is typically 20 to 30% too narrow, by our tests."], "structure": {"cell": {"a": 11.519, "b": 8.404, "c": 11.715, "beta": 111.16}, "sites": [["Rb", "2e", 0.0114, 0.25, 0.0296], ["Rb", "2e", 0.4439, 0.25, 0.0529], ["Rb", "2e", 0.5299, 0.25, 0.4662], ["Rb", "2e", 0.9201, 0.25, 0.4186], ["Sc", "4f", 0.2941, 0.5036, 0.2093], ["Si", "4f", 0.0196, 0.5666, 0.2527], ["Si", "4f", 0.2276, 0.0624, 0.4621], ["Si", "4f", 0.2451, 0.5631, 0.891], ["Si", "4f", 0.3898, 0.0604, 0.7284], ["O", "2e", 0.0293, 0.25, 0.758], ["O", "2e", 0.1923, 0.25, 0.4644], ["O", "2e", 0.4015, 0.25, 0.712], ["O", "2e", 0.719, 0.25, 0.1151], ["O", "4f", 0.0922, 0.5276, 0.399], ["O", "4f", 0.1039, 0.5299, 0.1752], ["O", "4f", 0.1045, 0.5457, 0.7887], ["O", "4f", 0.2552, 0.5047, 0.0222], ["O", "4f", 0.2786, 0.5038, 0.6035], ["O", "4f", 0.3212, 0.025, 0.3948], ["O", "4f", 0.3423, 0.0331, 0.843], ["O", "4f", 0.4831, 0.0286, 0.2504], ["F", "2e", 0.2747, 0.25, 0.1925], ["F", "2e", 0.6855, 0.25, 0.7726]], "relaxed_in": "r²SCAN", "starting_structure": "a measured one from the Crystallography Open Database"}, "values": {"r²SCAN_gap_without_the_coupling_eV": 5.75, "r²SCAN_gap_with_the_coupling_eV": 5.75, "valence_top_at": "zone-boundary point k = (0.5, 0, −0.5)", "conduction_bottom_at": "Γ", "valence_spin_splitting_meV": 0, "valence_spin_splitting_coefficient_α_eV_Å": 0, "conduction_spin_splitting_meV": 0, "conduction_spin_splitting_coefficient_α_eV_Å": 0}, "ground_state": {"method": "r²SCAN", "program": "dft", "energy_above_hull_meV_per_atom": 0, "magnetic_order": "none"}, "notes_on_the_results": {"notes": ["Without the coupling, neither edge is a threefold level that lies clear of the other bands, so no split-off energy is given."]}, "run_times": {"this_property": ["r²SCAN+SOC single point with band energies (72 atoms, 12 k-points, with a search for the band edges over many further k-points): 54 s on 16 vCPUs (AMD EPYC)."]}}